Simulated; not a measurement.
{"formula": "ThIrAl", "space_group": "P-62m", "property": "relaxed structure and formation energy", "method": {"name": "r²SCAN", "program": "our DFT code", "known_error": "On alloys and other crystals with few anions or none in our tests, it missed measured formation enthalpies by 0.05 eV per atom and volumes by 1.5% on average. Its competing phases and elements may have used one too. Put on one zero, their energies agreed within 0.13 meV per atom in nine of ten, but about one magnetic run in fifty ended in another state."}, "notes": ["A learned potential took the relaxation's first steps, and DFT finished it. No distortion of lower symmetry was looked for, except any that an order of spins or orbitals brings, so the crystal may be unstable against one.", "The values with spin–orbit coupling rest on a further run, with no atom moved. All the others leave it out. In our tests on ThN and ThTe, the coupling raised the formation energy by 0.01 eV per atom in our DFT code, but by 0.06 and 0.03 in VASP.", "The hull is built from a list of measured and predicted phases of these elements, in the same method. Most of those were relaxed by a learned potential and then loosely by DFT, which in a few left the potential's cell as it was.", "In our tests the cohesive energies of 22 transition metals missed by 0.4 eV per atom on average, and a compound carries its elements' errors in proportion.", "In our tests the cohesive energies of Th to Cm missed by up to 1 eV per atom.", "The states at the Fermi level are averaged over about 0.1 eV.", "A label such as Ir1 counts that element's sites, in the structure's order.", "The formation energy is relative to fcc Th, fcc Ir and fcc Al.", "Thorium has no stable isotope, so this crystal is radioactive."], "caution": "Some of these results are doubtful; see the notes after them.", "structure": {"cell": {"a": 7.183, "c": 4.159}, "sites": [["Th", "3f", 0.4206, 0, 0], ["Ir", "1a", 0, 0, 0], ["Ir", "2d", "1/3", "2/3", 0.5], ["Al", "3g", 0.7734, 0, 0.5]], "relaxed_in": "r²SCAN", "before_relaxation": {"source": "a calculated one from the Materials Project", "space_group": "P-62m", "cell": {"a": 7.187, "c": 4.158}, "sites": [["Th", "3f", 0.4201, 0, 0], ["Ir", "1a", 0, 0, 0], ["Ir", "2d", "1/3", "2/3", 0.5], ["Al", "3g", 0.7733, 0, 0.5]]}}, "values": {"formation_energy_eV_per_atom": -1.023, "energy_above_hull_meV_per_atom": 0, "cohesive_energy_eV_per_atom": 6.58, "band_gap_eV": 0.0, "states_at_fermi_level_per_eV_per_atom": 0.52, "unenhanced_sommerfeld_coefficient_mJ_per_K2_per_mol_of_atoms": 1.22, "density_g_per_cm3": 12.1, "volume_Å3_per_atom": 20.65, "magnetic_order": "none", "formation_energy_with_spin_orbit_eV_per_atom": -1.034, "band_gap_with_spin_orbit_eV": 0.0, "states_at_fermi_level_with_spin_orbit_per_eV_per_atom": 0.52, "dimensions_of_bonding": 3, "is_polar": false, "nearest_neighbours_Å": {"Ir–Al": 2.64, "Th–Ir": 2.99}, "neighbours": {"Th": "5 Ir (4 at 2.99 and 1 at 3.02 Å), 6 Al (2 at 3.28 and 4 at 3.34 Å) and 4 Th at 3.73 Å", "Ir1": "6 Al at 2.64 Å and 3 Th at 3.02 Å", "Ir2": "3 Al at 2.86 Å and 6 Th at 2.99 Å", "Al": "4 Ir (2 at 2.64 and 2 at 2.86 Å), 2 Al at 2.82 Å and 6 Th (2 at 3.28 and 4 at 3.34 Å)"}, "lowest_mixture_of_other_formulas": [{"formula": "ThIr", "space_group": "Cmcm", "share_of_atoms": 0.485, "formation_energy_eV_per_atom": -1.089, "structure_is_from": "the Materials Project"}, {"formula": "Th2Ir3Al9", "space_group": "Cmcm", "share_of_atoms": 0.424, "formation_energy_eV_per_atom": -0.892, "structure_is_by_analogy": true}, {"formula": "ThAl2", "space_group": "P6/mmm", "share_of_atoms": 0.091, "formation_energy_eV_per_atom": -0.5, "structure_is_from": "the Materials Project"}], "energy_above_that_mixture_meV_per_atom": -71}, "notes_on_the_results": {"notes": ["Learned potentials relaxed some other structures of this formula and put them higher, and DFT didn't calculate them, so one may still be lower. The nearest is in space group Pnma, and is estimated to lie about 10 meV per atom higher.", "The relaxed crystal is itself among the listed phases, one from the Materials Project, and the Materials Project or the COD lists a sample in its space group.", "No lower state came from starting with parallel or opposed spins."]}, "run_times": {"relaxation_and_ground_state": ["Our DFT code, r²SCAN single point, 11 runs: from 14 s (9 atoms, 250 k-points, light settings) to 39 s (18 atoms, 5×5×5 k-mesh, spin-polarised, light settings) on 4 vCPUs (AMD EPYC), summing to 4.1 min.", "Our DFT code, r²SCAN single point, 3 runs (18 atoms, spin-polarised, light settings): from 32 s (180 k-points) to 44 s (162 k-points) on 16 vCPUs (AMD EPYC), summing to 1.8 min.", "Our DFT code, r²SCAN relaxation (9 atoms, 225 k-points, 5 steps): 37 s on 4 vCPUs (AMD EPYC).", "Our DFT code, r²SCAN single point with band energies (9 atoms, 360 k-points, bands at 120 k-points): 14 s on 16 vCPUs (AMD EPYC).", "Our DFT code, r²SCAN single point with density of states (9 atoms, 112 k-points, 896-point k-mesh for the density of states): 29 s on 4 vCPUs (AMD EPYC).", "Our DFT code, r²SCAN+SOC single point with density of states (9 atoms, 112 k-points, 896-point k-mesh for the density of states): 28 s on 16 vCPUs (AMD EPYC).", "Together these used 61 vCPU-minutes."]}}